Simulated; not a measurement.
{"formula": "Mg4CdSe5", "space_group": "P3m1", "property": "effective masses", "method": {"name": "r²SCAN+rVV10 without spin–orbit coupling or phonons, as the bare bands' conductivity masses, averaged over each edge's carriers at 300 K", "program": "The DFT code and BoltzTraP2 26.3.1", "known_error": "In our tests against HSE06 with spin–orbit coupling, r²SCAN's mean masses were 8% off for the electrons of 12 semiconductors and 13% off for the holes of nine, which were mostly too light."}, "notes": ["A carrier's mass is the harmonic mean over directions.", "The distance to the next band is the least at one k-point, among the states within 0.1 eV of the edge.", "Spin–orbit coupling splits a degenerate valence top, and can make the holes' density-of-states mass lighter.", "Values are capped at 50 mₑ. A heavier mass is only rough, and the interpolation's noise can make it far too light.", "The remaining notes are on the crystal's structure and ground state.", "The gap in r²SCAN+rVV10 is typically 20 to 30% too narrow, by our tests."], "structure": {"cell": {"a": 4.23, "c": 34.218}, "sites": [["Mg", "1a", 0, 0, 0], ["Mg", "1a", 0, 0, 0.1974], ["Mg", "1a", 0, 0, 0.395], ["Mg", "1a", 0, 0, 0.5927], ["Mg", "1a", 0, 0, 0.7965], ["Mg", "1b", "1/3", "2/3", 0.0986], ["Mg", "1b", "1/3", "2/3", 0.2962], ["Mg", "1b", "1/3", "2/3", 0.4938], ["Cd", "1b", "1/3", "2/3", 0.6932], ["Cd", "1b", "1/3", "2/3", 0.8968], ["Se", "1a", 0, 0, 0.1222], ["Se", "1a", 0, 0, 0.3199], ["Se", "1a", 0, 0, 0.5175], ["Se", "1a", 0, 0, 0.7213], ["Se", "1a", 0, 0, 0.9248], ["Se", "1b", "1/3", "2/3", 0.0234], ["Se", "1b", "1/3", "2/3", 0.221], ["Se", "1b", "1/3", "2/3", 0.4187], ["Se", "1b", "1/3", "2/3", 0.6159], ["Se", "1b", "1/3", "2/3", 0.8194]], "relaxed_in": "r²SCAN+rVV10", "starting_structure": "a calculated one from the Alexandria database"}, "values": {"electron_mass_mₑ": 0.28, "electron_masses_by_direction_mₑ": {"in the ab plane": 0.2, "along c": 2.0}, "electron_density_of_states_mass_mₑ": 0.29, "effective_density_of_conduction_states_at_300_K_per_cm3": 3.9e+18, "conduction_bottom_at": "Γ", "distance_to_the_next_conduction_band_eV": 0.52, "hole_mass_mₑ": 1.1, "hole_masses_by_direction_mₑ": {"in the ab plane": 0.74, "along c": "over 50"}, "hole_density_of_states_mass_mₑ": 1.5, "effective_density_of_valence_states_at_300_K_per_cm3": 4.6e+19, "valence_top_at": "Γ", "distance_to_the_next_valence_band_eV": 0.0}, "ground_state": {"method": "r²SCAN+rVV10", "program": "dft", "energy_above_hull_meV_per_atom": 17, "magnetic_order": "none"}, "notes_on_the_results": {"notes": ["Holes, whose edge lies at Γ: 0.74 mₑ in the ab plane and over 2200 along c, with a harmonic mean of 1.11. Their density-of-states mass, with all bands and valleys, is 1.49 mₑ. Two bands meet at the edge."]}, "run_times": {"this_property": ["r²SCAN+rVV10 single point with band energies, 6 runs (20 atoms, 36 k-points): from 23 s (bands at 27 k-points) to 3.3 min (bands at 320 k-points) on 16 vCPUs, summing to 8.5 min.", "r²SCAN+rVV10 single point with band energies (20 atoms, 36 k-points, bands at 1 k-point): 46 s on 4 vCPUs (AMD EPYC).", "BoltzTraP2, band interpolation and Boltzmann transport (20 atoms, 6 bands, 153 irreducible k-points): 9 s on 4 vCPUs (AMD EPYC).", "Together these used 2.3 vCPU-hours."]}}